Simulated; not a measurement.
{"formula": "MoS2", "space_group": "P6_3/mmc", "property": "point defect", "of": {"defect": "Mo on S's site"}, "method": {"name": "HSE06 supercell at one k-point, with the atoms relaxed from where r²SCAN+rVV10 left them after a search in PBEsol, and corrected for its size, with r²SCAN+rVV10's changes of energy in a larger supercell of 114 atoms", "program": "VASP 6.6.1, with our DFT code for the band gap and the permittivities, and pydefect 0.10.1 for the correction", "known_error": "This sort of defect wasn't checked systematically, but donors' levels deeper than 0.1 eV were 0.3 eV from measured ones on average, and anion vacancies' 0.5 eV; those tests had no larger supercell and no relaxation in the hybrid."}, "notes": ["Charges from +2 to −2 were calculated, in a supercell of 54 atoms whose images lie 9.5 Å apart. There, at one mean-value k-point, away from Γ, VASP relaxed 22 defect structures with PBEsol, and then, with r²SCAN+rVV10, the best at each charge that the defect held. A relaxation stops, often at its first step in the second functional, once it is predicted to gain under 4 meV more in the first or 8 meV in the second, and that gain is counted. One that runs out of steps may have up to 50 meV left. The size correction (after Kumagai and Oba) uses a static permittivity of 5.6 to 14.8 by axis.", "Where Mo has a partly filled d or f shell, its levels are less sure, since its starting structures and spins are r²SCAN's, and a hybrid too can misplace such a shell.", "Each charge's spin was chosen in PBEsol, at a k-point that splits degenerate levels, so a higher one may be the true one. An electron that might trap itself beside it wasn't sought. Only the nearest neighbours are listed, so longer bonds may be left out."], "caution": "Some of these results are doubtful; see the notes after them.", "structure": {"cell": {"a": 3.176, "c": 12.514}, "sites": [["Mo", "2b", 0, 0, 0.25], ["S", "4f", "1/3", "2/3", 0.1258]], "relaxed_in": "r²SCAN+rVV10", "starting_structure": "a calculated one from the Materials Project"}, "values": {"host_band_gap_eV": 1.35, "stable_charges": null, "transition_levels": [{"charges": "+1/0", "above_valence_band_eV": 0.39, "below_conduction_band_eV": 0.95}, {"charges": "0/-1", "above_valence_band_eV": null, "below_conduction_band_eV": null}], "capture_of_a_carrier": {"charge_before": 1, "captures": "electron", "zero_phonon_line_eV": 0.95, "relaxation_energy_eV": 0.1, "mean_phonon_energy_meV": 27, "huang_rhys_factor": 3.9, "classical_barrier_to_nonradiative_capture_eV": 1.74, "emission_peak_if_radiative_eV": 0.85, "emission_width_at_300_K_eV": 0.18}}, "ground_state": {"method": "r²SCAN+rVV10", "program": "our DFT code", "energy_above_hull_meV_per_atom": 5, "magnetic_order": "none"}, "notes_on_the_results": {"notes": ["The perfect crystal gains by a distortion that a defect or a carrier set off in another calculation, so it is probably unstable at 0 K, and these numbers are for the undistorted form.", "VASP then relaxed the perfect cell and five of the defect's structures in HSE06, on the same lattice but without dispersion forces. The perfect cell's atoms moved by up to 0.02 Å, which gained 0.19 eV, and the defect's structures were given the same moves beforehand. The valence-band top is the perfect cell's highest level, moved by r²SCAN's step from its k-point to the true top. The gap of 1.35 eV is HSE06's by our DFT code on r²SCAN's structure, less the 0.09 eV by which relaxing narrowed it at the cell's k-point.", "The study in r²SCAN has these doubts. A separate search, for the crystal's doping limits, found this defect lower in the first supercell, with a formation energy at the valence-band top of 5.46 eV at a charge of −2. So which charges are stable isn't settled, nor is any level or energy that this undercuts. The hybrid started only from its structures, so a level beside a charge of −2 isn't settled here either.", "A carrier is widely spread in the hybrid. In so small a cell its exchange with itself and the size correction then make its level too deep, so that isn't settled.", "With r²SCAN+rVV10, VASP also relaxed the states that are stable or nearly so in a larger supercell, of 114 atoms whose images lie 13.8 Å apart, and corrected them likewise. That changed their energies by +0.06 eV at +1, −0.05 eV at 0 and −0.10 eV at −1. HSE06 wasn't run in that cell, and its energies at those charges are given the same changes. A still larger cell might move a level by up to as much again, either way.", "As the Fermi level rises through the gap, the defect's charge seems to go from +1 to 0, then −1. (+1/0) lies 0.39 eV above the valence-band top and 0.95 eV below the conduction-band bottom. (0/−1) isn't settled, and came out 1.21 eV above the valence-band top and 0.14 eV below the conduction-band bottom.", "Counting from the valence-band top, the study from r²SCAN+rVV10's energies, in HSE06's gap of 1.44 eV on r²SCAN's structure, has (+1/0) at 0.51 eV. Not all of that study's levels are settled.", "At a charge of 0, with two unpaired electrons and 61% of the atoms' spin on one Mo, it has 3 S at 2.56 to 2.69 Å and 2 Mo at 2.68 to 2.70 Å, where S had 3 Mo at 2.39 Å, and lies 1.0 Å off the site. At a charge of −1, with one unpaired electron and 46% of the atoms' spin on one Mo, it has 3 S at 2.59 to 2.68 Å and 3 Mo at 2.71 to 3.14 Å, where S had 3 Mo at 2.39 Å, and lies 1.0 Å off the site. At a charge of +1, with one unpaired electron and 69% of the atoms' spin on one Mo, it has 3 S at 2.48 to 2.66 Å and 2 Mo at 2.66 Å, where S had 3 Mo at 2.39 Å, and lies 1.0 Å off the site.", "The defect's own relaxation in HSE06 gained 0.01 eV at +2, 0.01 eV at +1, 0.02 eV at 0, 0.18 eV at −1 and 0.06 eV at −2. At a charge of −1 a carrier has a wide orbital, which in so small a cell gains up to 0.13 eV too much by exchange with itself, so it may be bound that much less.", "At a charge of +1 the defect can capture an electron from the conduction-band bottom, which frees 0.95 eV. The atoms then move, by 1.6 amu^½ Å in mass-weighted distance, and give 0.10 eV to phonons, so the emission peaks at 0.85 eV. By the forces that set off that motion, the phonons' mean energy is 27 meV, and so the Huang–Rhys factor is 3.9. That makes the band 0.12 eV wide at half its height in the cold, and 0.18 eV at 300 K. The two states' parabolas cross 1.7 eV up, which is the classical barrier to capture without light. Any error in HSE06's gap passes into these energies. Stiff modes rule the phonons' mean energy, so the Huang–Rhys factor is a lower bound. In our one test, HSE06 put the emission of C in GaN 0.6 eV too low.", "The remaining notes are on the crystal's structure and ground state.", "The crystal lies 5 meV per atom above another structure of this formula, a measured one (COD 1531960) in space group P6_3/mmc too but with its atoms arranged differently.", "At its size, the gap in r²SCAN+rVV10 is typically 20 to 40% too narrow, by our tests, and can be under half the real one."]}, "run_times": {"this_property": ["Our DFT code, r²SCAN single point, 2 runs (6 atoms): 3 s (98 k-points) and 3 s (432 k-points) on 4 vCPUs.", "Our DFT code, r²SCAN single point with band energies, 4 runs (6 atoms): from 3 s (98 k-points, bands at 6 k-points) to 6 s (243 k-points, bands at 4 k-points) on 4 vCPUs, summing to 18 s.", "Our DFT code, HSE06 single point with band energies (6 atoms, 243 k-points, bands at 3 k-points): 27 s on 16 vCPUs (AMD EPYC).", "Our DFT code, r²SCAN DFPT Γ-point phonons, permittivity and Born charges with their ground state (6 atoms, 243 k-points, 243-point k-mesh for the density and further k-points of its own for the field's response): 13 s on 16 vCPUs (AMD EPYC).", "pydefect, finite-size charge corrections, 31 runs: 2 to 4 s each on 4 vCPUs, summing to 88 s.", "Its runs, timed or not, include those on the perfect crystal, and the semilocal search for the defect's structures."]}}